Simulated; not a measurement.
{"property": "capture of carriers at a defect's level", "host": "wurtzite AlN", "formula": "AlN", "space_group": "P6_3mc", "defect": "Mg on a site of Al next to a vacancy of N", "symbol": "Mg_Al–v_N", "level": "(+2/+1)", "series": ["Capture at the levels of Mg_Al–v_N in wurtzite AlN", "Capture at the (+2/+1) level of Mg_Al in wurtzite AlN, alone and with a neighbouring defect", "Capture at the (+2/+1) level of v_N in wurtzite AlN, alone and with a neighbouring defect"], "method": "Every value is calculated by DFT, and not measured, in our plane-wave PAW DFT code. Each is under its method's name: the screened hybrid HSE06; DD-r²SCAN, which is r²SCAN with a share of 1/ε∞ = 0.236 of unscreened exact exchange; the middle-range hybrid HISS; or plain r²SCAN, whose gap is too narrow. The cell has 160 sites, on r²SCAN's lattice, with one mean-value k-point and smooth cutoffs centred on 480 eV (HSE06 and HISS) and 510 eV (DD-r²SCAN and r²SCAN). Each charge's start came from a search of many sites, shapes and spins in r²SCAN and HSE06, on an earlier build. HSE06 relaxed those starts. To find two states that a downhill path joins, one charge's structure is then given the other charge and relaxed. Each method relaxed both states at those spins, and followed each along the line through the minima, with closed shells kept unpolarised. Lower electronic states were searched for at both minima's structures, and not at the other points. The points take a looser SCF tolerance than the default, which moved a test's energy by under 0.2 meV. Where the carrier leaves its orbital on the defect, the difference of the two curves is extended as a straight line. Levels have Kumagai and Oba's correction (Phys. Rev. B 89, 195205), and count from that method's own band edges. The ions beyond the cell are added, as a second vibration that a point charge displaces, to the relaxation energies, Huang–Rhys factors, light, barriers and cross-sections. Cross-sections follow Alkauskas, Yan and Van de Walle (Phys. Rev. B 90, 075202), on each method's anharmonic curves. All take HSE06's electron–phonon coupling with the bands within 26 meV of the edge, uncorrected for the cell's charge, and a point charge's Sommerfeld factor at HSE06's harmonic mean mass. That analysis is by our own code. There is no spin–orbit coupling, dispersion term, vibrational entropy or narrowing of the gap by vibrations.", "lab_check": {"result": "This kind missed most of the marks that were set before it was compared with measurements. Only its levels passed. The figures are HSE06's, mostly for Si, Ge and GaN, and no gate oxide or silicon nitride was checked.", "levels": "Passed in HSE06 and DD-r²SCAN, and missed in the other two. 55 of 57 were found, and missed by 0.13 eV on average (10% of the gap), and by up to 0.67. DD-r²SCAN's missed by 0.13, HISS's by 0.18 and r²SCAN's by 0.28. Differences within a host missed by 0.14 eV, which is 90% of their mean size, though those over 0.2 eV had the right sign in 93% of pairs. The only three in oxides (Ga₂O₃ and ZnO) were all about 0.4 eV too shallow (34 to 71% of their depth). HSE06's gaps of GaN and AlN are 8% too narrow, and the other hybrids' 5 to 16% too wide. Oxides' gaps may be further off.", "relaxation_energies": "Missed. 20 were too large by 0.17 eV on average (53% of the measured mean), as an offset and not a factor, and the other hybrids' were larger still. In GaN about 0.07 eV of that comes from how the measured ones are defined. Changes within a host were good to 28%, and those over 0.1 eV had the right sign in 96% of pairs. Ten phonon energies were 37% too low, largely as they leave out the ions beyond the cell.", "light": "Missed. All 16 energies were too low, by 0.45 eV on average (17%; DD-r²SCAN's missed by 12% and HISS's by 11%) and by up to 1.3 in ZnO, though changes over 0.2 eV within a host all had the right sign. Ten widths in GaN were within 11% on average, but their order was unreliable.", "cross_sections": "Missed badly. 30 of 44 got a value. The 16 that release under three times their relaxation energy were off by a median factor of 10, and by up to 10⁵. The other 14 were off by a median factor of about 6,000, and by up to 10¹⁰ or more, nearly all too low, as were all 7 at attractive centres.", "barriers": "Missed. The cross-sections' own had a value for only 11, which missed by 0.02 eV on average, or as much as their size. Of the 16 classical barriers on the curves, 8 were under 0.1 eV, and the rest were 0.12 to 2.3 eV. So a high barrier or a small cross-section here doesn't show that the real capture is slow."}, "known_error": "A random sample, of 69 levels of 25 defects, was repeated in HSE06 in a cell about twice as large, at one k-point. In gaps over 2 eV the levels moved by 0.3% of the gap on average, the relaxation energies by 1.5% of their mean and the barriers by 5% of theirs. In narrower gaps those were 1.3%, 7% and 27%, the last mostly in a few cases. Cross-sections typically moved under twofold, but at worst by over 10⁵ (in Ge). By the later, fuller set of those repeats, about one in nine distances between the minima, and one in seven Huang–Rhys factors, moved by 10% or more. Searching 26 crossings in all coordinates changed their barriers by about 20% of their mean, and lowered 5 by over 0.1 eV. In a small cell, VASP's HSE06 repeated 172 sums of the two relaxation energies to 0.3% of their mean in the wider gaps, and to 0.5% in the narrower. In one more it ended in another electronic state, and was 55% higher. A barrier that rests on an extended curve is rough. Searching 61 defects again, with three times the random moves, found a lower state at 7 of their 183 stable charges (4%).", "definitions": "Q is the mass-weighted distance along the straight line from the higher charge's minimum (x = 0) to the lower's (x = 1). A charge's relaxation energy is its energy at the other's structure above its own minimum. Its phonon energy is from the cell's curvature along Q about that minimum, and its Huang–Rhys factor counts the phonons in its relaxation. A barrier on the curves is the least classical energy at which the two states meet, with the carrier at its band's edge. Tunnelling or a crossing off the line can make a real activation energy far lower, and a repulsive centre's field adds to it. Marcus's is (released − λ)²/4λ, for the mean relaxation energy λ, where the two are within twofold. A capture is inverted if it releases more than the final charge's relaxation energy. Light's energies are vertical ones, between the level and that band's edge. They're given where they lie in the gap and both charges keep the carrier on the defect, and don't show that it glows. A width is at half height, for a Gaussian. It takes one vibration along the line for all those in the cell, and so is narrower than they would give wherever soft and stiff ones both take part. A cross-section is for direct capture by many phonons alone, into one final structure, and is the coefficient over √(3kT/m), with the density-of-states mass. It leaves out capture through excited or hydrogen-like states, other vibrations, Auger capture and light, so a real one can be far larger. The carrier is taken to be in its band, though many oxides trap holes by themselves. A host's atom between the sites, with an empty site beside it, has sometimes just swung aside by about 1 Å, with its bonds whole. A small v is a vacancy.", "band_gap_eV": {"HSE06": 5.59, "DD-r²SCAN": 6.65, "HISS": 6.62, "r²SCAN": 4.91}, "level_above_valence_band_eV": {"HSE06": 1.21, "DD-r²SCAN": 1.69, "HISS": 1.74, "r²SCAN": 0.57}, "distance_between_the_minima_u½Å": {"HSE06": 2.61, "DD-r²SCAN": 2.54, "HISS": 2.54, "r²SCAN": 2.61}, "longest_move_of_an_atom_Å": {"HSE06": 0.27, "DD-r²SCAN": 0.25, "HISS": 0.26, "r²SCAN": 0.3}, "part_of_each_relaxation_energy_from_ions_beyond_the_cell_eV": 0.2, "states": [{"charge": 2, "net_spin_μB": 0, "structure_in_HSE06": "One Mg lies on a 4-fold site of Al, with 3 N at 1.95 to 1.98 Å. A 4-fold site of N is empty, 2.12 Å from the Mg. Of the host's other atoms, these have drawn together: Al–N from 3.08 to 2.19 Å.", "relaxation_energy_eV": {"HSE06": 1.1, "DD-r²SCAN": 1.17, "HISS": 1.23, "r²SCAN": 1.02}, "phonon_energy_meV": {"HSE06": 34, "DD-r²SCAN": 36, "HISS": 37, "r²SCAN": 34}, "Huang_Rhys_factor": {"HSE06": 28.0, "DD-r²SCAN": 29.0, "HISS": 30.0, "r²SCAN": 26.0}}, {"charge": 1, "net_spin_μB": 1, "structure_in_HSE06": "One Mg lies on a 4-fold site of Al, with 3 N at 1.98 to 2.01 Å. A 4-fold site of N is empty, 1.96 Å from the Mg.", "relaxation_energy_eV": {"HSE06": 1.22, "DD-r²SCAN": 1.26, "HISS": 1.3, "r²SCAN": 1.18}, "phonon_energy_meV": {"HSE06": 37, "DD-r²SCAN": 39, "HISS": 40, "r²SCAN": 36}, "Huang_Rhys_factor": {"HSE06": 29.0, "DD-r²SCAN": 29.0, "HISS": 29.0, "r²SCAN": 29.0}}], "electron_capture": {"reaction": "Mg_Al–v_N(+2) + e⁻ → Mg_Al–v_N(+1)", "centre": "attractive", "energy_released_eV": {"HSE06": 4.38, "DD-r²SCAN": 4.96, "HISS": 4.88, "r²SCAN": 4.34}, "barrier_rests_on_an_extended_curve_in": "HSE06 and HISS", "barrier_on_the_curves_eV": {"HSE06": "over 2.5", "DD-r²SCAN": "over 2.5", "HISS": "over 2.5", "r²SCAN": "over 2.5"}, "Marcus's_barrier_eV": {"HSE06": 2.22, "DD-r²SCAN": "over 2.5", "HISS": "over 2.5", "r²SCAN": 2.39}, "emitted_light_eV": {"HSE06": 3.16, "DD-r²SCAN": 3.7, "HISS": 3.58, "r²SCAN": 3.16}, "its_width_at_0_K_eV": {"HSE06": 0.56, "DD-r²SCAN": 0.58, "HISS": 0.58, "r²SCAN": 0.55}, "absorbed_light_that_frees_the_carrier_eV": {"HSE06": 5.49, "DD-r²SCAN": 6.13, "HISS": 6.11}, "doubts_on_the_cross_section": "In HSE06 the capture releases over three times its relaxation energy, where one vibration gives far too little, and other routes usually take over. An attractive centre often captures much faster through its hydrogen-like states.", "direct_multiphonon_cross_section_at_300_K_cm²": {"HSE06": "under 1e-24", "DD-r²SCAN": "under 1e-24", "HISS": "under 1e-24", "r²SCAN": "under 1e-24"}, "in_HSE06": {"coupling_eV_per_u½Å": 0.096, "coupling_taken_at": "Mg_Al–v_N(+1)", "Sommerfeld_factor_at_300_K": 22.0}}, "hole_capture": {"reaction": "Mg_Al–v_N(+1) + h⁺ → Mg_Al–v_N(+2)", "centre": "repulsive", "energy_released_eV": {"HSE06": 1.21, "DD-r²SCAN": 1.69, "HISS": 1.74, "r²SCAN": 0.57}, "barrier_on_the_curves_eV": {"HSE06": 0.0, "DD-r²SCAN": 0.07, "HISS": 0.06, "r²SCAN": 0.06}, "Marcus's_barrier_eV": {"HSE06": 0.0, "DD-r²SCAN": 0.05, "HISS": 0.04, "r²SCAN": 0.06}, "emitted_light_eV": {"HSE06": 0.11, "DD-r²SCAN": 0.52, "HISS": 0.51}, "absorbed_light_that_frees_the_carrier_eV": {"HSE06": 2.44, "DD-r²SCAN": 2.95, "HISS": 3.04, "r²SCAN": 1.75}, "direct_multiphonon_cross_section_at_300_K_cm²": {"HSE06": 6.5e-19, "DD-r²SCAN": 1.3e-19, "HISS": 1.5e-19, "r²SCAN": 8e-20}, "its_range_among_the_hybrids_in_decades": 0.7, "in_HSE06": {"coupling_eV_per_u½Å": 0.0058, "coupling_taken_at": "Mg_Al–v_N(+2)", "Sommerfeld_factor_at_300_K": 0.0011, "coefficient_at_300_K_cm³_per_s": 6e-12, "cross_section_cm²": {"150 K": 8.7e-20, "450 K": 1.5e-18}, "its_activation_energy_near_300_K_eV": 0.06}}, "agreement_between_methods": {"the_level_lies": {"in the gap's lower half": "HSE06, DD-r²SCAN, HISS and r²SCAN"}, "the_lower_barrier_on_the_curves_is": {"the hole's": "HSE06, DD-r²SCAN, HISS and r²SCAN"}, "the_electron's_capture_is": {"inverted": "HSE06, DD-r²SCAN, HISS and r²SCAN"}, "the_hole's_capture_is": {"inverted": "HSE06, DD-r²SCAN and HISS", "not inverted": "r²SCAN"}, "range_of_λ_among_the_hybrids_as_percent_of_its_mean": 8}, "atoms_in_HSE06": {"orbital_that_takes_the_carrier": "By Löwdin's projections at x = 0.5 and one k-point, which can make like atoms differ, it has 22% on Al1 (mostly p), 21% on Al2 (mostly p), 8% on Al3 (mostly p) and 7% on Mg1 (mostly s), and 3% on the half of the atoms that is furthest from the defect.", "bonds_and_near_distances_that_change_most_Å_from_+2_to_+1": ["Al1–Al2 3.849 → 3.418", "Al2–Al3 4.023 → 3.595", "Al1–Al3 4.023 → 3.597", "Al3–N5 2.193 → 2.544", "Al4–Al3 2.624 → 2.777", "Al5–Al3 2.636 → 2.787", "Al6–Al3 2.638 → 2.789", "Al7–N5 2.023 → 1.963", "N4–Al2 1.800 → 1.838"], "shortest_distances_between_a_vacancy's_neighbours_Å": ["Al–Mg 3.66 → 3.33 (3.11 in the perfect crystal)", "Al–Mg 3.68 → 3.34 (3.11 in the perfect crystal)", "Al–Al 3.85 → 3.42 (3.11 in the perfect crystal)", "Al–Mg 3.83 → 3.49 (3.07 in the perfect crystal)", "Al–Al 4.02 → 3.60 (3.07 in the perfect crystal)", "Al–Al 4.02 → 3.60 (3.07 in the perfect crystal)"], "columns": "atom | place at x = 0, in Å from the defect's middle | move to x = 1, in Å | moments at x = 0 and 1, in μB | Bader charges likewise", "nearest_atoms": ["Mg1 | -0.88 0.51 0.32 | 0.13 -0.08 -0.04 | 0.00 0.12 | 1.66 1.65", "N1 | -0.66 2.32 -0.37 | 0.00 -0.02 0.01 | 0.00 0.01 | -2.46 -2.46", "N2 | -2.33 -0.59 -0.37 | 0.01 0.01 0.01 | 0.00 0.01 | -2.46 -2.46", "N3 | -0.66 0.38 2.28 | -0.01 0.00 0.00 | 0.00 0.02 | -2.46 -2.46", "Al1 | 2.79 0.61 0.41 | -0.20 -0.13 -0.08 | 0.00 0.19 | 2.42 2.09", "Al2 | 0.87 -2.73 0.41 | 0.01 0.24 -0.08 | 0.00 0.19 | 2.42 2.09", "Al3 | 0.86 -0.50 -2.94 | 0.01 0.00 0.27 | 0.00 0.09 | 2.46 2.39", "N4 | -0.70 -3.21 -0.33 | 0.02 0.02 0.01 | 0.00 0.02 | -2.48 -2.49", "N5 | 0.87 -0.51 -5.13 | 0.00 0.00 -0.08 | 0.00 0.00 | -2.51 -2.49", "Al4 | -0.77 0.45 -4.76 | 0.04 -0.03 0.02 | 0.00 0.00 | 2.48 2.48", "Al5 | 2.51 0.44 -4.77 | -0.04 -0.02 0.02 | 0.00 0.00 | 2.48 2.48", "Al6 | 0.87 -2.40 -4.77 | 0.00 0.05 0.02 | 0.00 0.00 | 2.48 2.48", "Al7 | 0.87 -0.51 -7.16 | 0.00 0.00 -0.02 | 0.00 0.00 | 2.48 2.48"]}, "curves_in_HSE06": {"columns": "x | Q in u½Å | the cell's energy in eV above its own minimum, of Mg_Al–v_N(+2) | of Mg_Al–v_N(+1). Brackets mark a point that the curve leaves out, as one charge's electrons are changing their state there or before it, and a dash one that wasn't obtained.", "points": ["-1.47 | -3.83 | 2.664 | (6.184)", "-1.13 | -2.96 | 1.442 | 4.511", "-0.77 | -2.02 | 0.624 | 3.100", "-0.39 | -1.02 | 0.149 | 1.924", "0.00 | 0.00 | 0.000 | 1.025", "0.25 | 0.65 | 0.058 | 0.590", "0.50 | 1.31 | 0.230 | 0.269", "0.75 | 1.96 | 0.513 | 0.069", "1.00 | 2.61 | 0.905 | 0.000", "1.36 | 3.55 | 1.647 | 0.151", "1.71 | 4.47 | (2.540) | 0.611", "2.06 | 5.39 | (3.467) | 1.401", "2.44 | 6.38 | – | 2.411"]}, "host_crystal": {"primitive_cell_Å": ["3.1071 0.0000 0.0000", "-1.5536 2.6908 0.0000", "0.0000 0.0000 4.9789"], "supercell_matrix": [[-4, 0, 0], [1, -2, 2], [2, 5, 0]], "nearest_image_Å": 12.4, "means_over_directions_in_r²SCAN": {"optical_permittivity": 4.24, "static_permittivity": 8.23, "mean_longitudinal_optical_phonon_meV": 113}, "masses_of_one_band_and_valley_in_HSE06": {"electron": {"density_of_states": 0.3, "harmonic_mean": 0.3}, "hole": {"density_of_states": 1.6, "harmonic_mean": 0.64}}}, "run_times": ["HSE06 relaxation and search for lower electronic states in our DFT code, 3 runs (159 atoms): 15 to 31 s each on one H100.", "HSE06 in our DFT code: both charges' relaxations, the points of both curves, and the searches for lower electronic states (159 atoms): 160 s on one H100.", "HSE06 relaxation of the perfect supercell, and band edges in the primitive cell, in our DFT code (160 atoms): 16 s on one H200.", "HSE06 electron–phonon couplings with the band edges in our DFT code (159 atoms): 77 s on one H100.", "DD-r²SCAN in our DFT code: both charges' relaxations, the points of both curves, and the searches for lower electronic states (159 atoms): 140 s on one H100.", "DD-r²SCAN relaxation of the perfect supercell, and band edges in the primitive cell, in our DFT code (160 atoms): 17 s on one H200.", "HISS in our DFT code: both charges' relaxations, the points of both curves, and the searches for lower electronic states (159 atoms): 179 s on one H100.", "HISS relaxation of the perfect supercell, and band edges in the primitive cell, in our DFT code (160 atoms): 34 s on one H200.", "r²SCAN in our DFT code: both charges' relaxations, the points of both curves, and the searches for lower electronic states (159 atoms): 475 s on 32 vCPUs (AMD EPYC 9755).", "r²SCAN relaxation of the perfect supercell, and band edges in the primitive cell, in our DFT code (160 atoms): 12 s on one H200."]}